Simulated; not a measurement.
{"formula": "Zr5TiCo6", "space_group": "C2/m", "property": "orbital make-up of the electronic states", "method": {"name": "r²SCAN, with Löwdin's projections of the states", "program": "our DFT code", "known_error": "In our tests on 61 crystals, our DFT code and VASP agreed within 0.05 eV on a centre and 1 point on a share nine times in ten, but another choice of orbitals often changes a share by 10 to 60% of itself, and typically moves a centre by 0.1 eV, or by 0.3 for an early metal's d and 0.7 for a metal's p."}, "notes": ["Our DFT code projects the states on free atoms' orbitals, made orthogonal by Löwdin's method, and our own script averages over energy, so counts and shares are approximate.", "A shell's centre is the mean energy of the middle 80% of its filled states, over all its element's atoms, and its marks are the means around their 10% and 90% points. Its count includes its share of the bonds, so a formally empty shell has one too.", "Energies are from the Fermi level, and states are counted down to −12 eV, or −17 for Zr 4d and Ti 3d. A shell may have gaps between its marks, so its centre is a mean and needn't be a level. Weight in a distant band can pull a mark far out, and the centre too.", "Densities of states are of both spins, and are converged to about 5%, except beside narrow peaks and in dips. Those at the Fermi level are averaged over about 0.1 eV, so beside a steep edge they take in its tail.", "The rest of the states lies in shells that aren't named, such as most elements' outer s, or in no orbital, as between the atoms. Most metals' empty p shells aren't projected on, so their neighbours' counts and shares take in part of that weight.", "The remaining notes are on the crystal's structure and ground state.", "r²SCAN puts the magnetic metals Cr, Fe and Co too low in energy beside many of their compounds, so one that has been made can seem unstable, most of all where that element is among its competing phases.", "r²SCAN can give a metal moments that are too large, or that the real one lacks, and can choose the wrong order."], "values": {"filled_shells": {"Zr 4d": {"electrons_per_atom": 3.2, "centre_eV": -2.17, "lower_mark_eV": -3.9, "upper_mark_eV": -0.5}, "Ti 3d": {"electrons_per_atom": 2.9, "centre_eV": -2.17, "lower_mark_eV": -3.8, "upper_mark_eV": -0.6}, "Co 3d": {"electrons_per_atom": 7.9, "centre_eV": -1.97, "lower_mark_eV": -3.2, "upper_mark_eV": -0.9}}, "states_at_the_fermi_level_per_eV_per_atom": 0.49, "mean_states_per_eV_per_atom_in_ranges_from_the_fermi_level": {"−1.5 to 0 eV": 1.23, "−0.3 to 0 eV": 0.69, "0 to 0.3 eV": 0.43, "0 to 1.5 eV": 0.8}, "shares_at_the_fermi_level_percent": {"Zr 4d": 38, "Co 3d": 32, "Ti 3d": 7, "the rest": 23}, "states_at_the_fermi_level_per_eV_per_atom_of_its_element": {"Zr 4d": 0.45, "Ti 3d": 0.4, "Co 3d": 0.31}}, "structure": {"cell": {"a": 14.605, "b": 4.191, "c": 6.337, "beta": 102.57}, "sites": [["Zr", "2a", 0, 0, 0], ["Zr", "4i", 0.3254, 0, 0.9119], ["Zr", "4i", 0.3295, 0, 0.415], ["Ti", "2c", 0, 0, 0.5], ["Co", "4i", 0.1392, 0, 0.3262], ["Co", "4i", 0.1395, 0, 0.8137], ["Co", "4i", 0.4999, 0, 0.2659]], "relaxed_in": "r²SCAN", "starting_structure": "a calculated one from the Alexandria database"}, "ground_state": {"method": "r²SCAN", "program": "our DFT code", "energy_above_hull_meV_per_atom": 70, "magnetic_order": "antiferromagnetic"}, "notes_on_the_results": {"notes": ["Within 1.5 eV of the Fermi level the density of states, per eV and atom and averaged over about 0.1 eV, is highest (2.21) at the lower end of that range. Within 1.5 eV of the Fermi level it is lowest (0.39) at +0.40 eV."]}, "run_times": {"this_property": ["Our DFT code, r²SCAN single point with density of states (24 atoms, 162 k-points, 880-point k-mesh for the density of states, spin-polarised): 3.5 min on 16 vCPUs (AMD EPYC)."]}}